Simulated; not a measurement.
{"formula": "Sr2ZnNbO6", "space_group": "P2_1/c", "property": "plasma frequency and Fermi velocity", "method": {"name": "r²SCAN", "program": "The DFT code and BoltzTraP2 26.3.1", "known_error": "In our tests on 28 metals, its plasma frequencies missed the measured ones by 13% in the median and were mostly too high, most of all in the magnets Fe and FeSn, at 1.7 and 2.6 times the measured."}, "notes": ["BoltzTraP2 interpolated the bands from 588 irreducible k-points. The sums over the Fermi surface are at 300 K, without spin–orbit coupling. The plasma frequency is Drude's, unscreened. All electrons are taken to have one mean free path λ, which isn't calculated. Correlations that make electrons heavier are left out.", "These are the figures of the magnetic order that is given, and can change much with that order.", "The remaining notes are on the crystal's structure and ground state.", "r²SCAN can give a metal moments that are too large, or that the real one lacks, and can choose the wrong order."], "caution": "The crystal's structure or ground state is in some doubt; see the notes after the results.", "values": {"plasma_frequency_eV": 2.07, "rms_fermi_velocity_1e5_m_per_s": 2.78, "resistivity_times_mean_free_path_1e-16_ohm_m2": 35.4, "lowest_plasma_frequency_eV": 2.04, "highest_plasma_frequency_eV": 2.09, "resistivity_times_mean_free_path_along_best_axis_1e-16_ohm_m2": 34.7, "resistivity_times_mean_free_path_along_worst_axis_1e-16_ohm_m2": 36.2, "spin_polarisation_of_current_percent": -100}, "structure": {"cell": {"a": 5.644, "b": 5.613, "c": 9.745, "beta": 125.4}, "sites": [["Sr", "4e", 0.247, 0.0139, 0.7494], ["Zn", "2a", 0, 0, 0], ["Nb", "2d", 0.5, 0, 0.5], ["O", "4e", 0.209, 0.2265, 0.4743], ["O", "4e", 0.2484, 0.7336, 0.474], ["O", "4e", 0.3038, 0.0049, 0.254]], "relaxed_in": "r²SCAN", "starting_structure": "a calculated one from the Alexandria database"}, "ground_state": {"method": "r²SCAN", "program": "dft", "energy_above_hull_meV_per_atom": 69, "magnetic_order": "ferromagnetic"}, "notes_on_the_results": {"notes": ["The plasma frequency is 2.09 eV normal to the ab plane, 2.08 along b and 2.04 along a, with a root mean square of 2.07.", "The resistivity times λ is 34.7 × 10⁻¹⁶ Ω m² at 12° from the normal to the ab plane, 35.2 along b and 36.2 at 12° from a, with a harmonic mean of 35.4.", "The mean plasma frequency is 0.09 eV for the majority spin and 2.07 eV for the minority spin, which add in squares. In these sums the two spins have 0.00 and 0.26 states per eV and atom. With one relaxation time, the current's spin polarisation is 100%, in favour of the minority spin.", "The remaining notes are on the crystal's structure and ground state.", "The crystal's carriers and moments are those of holes in its anions' p bands. A functional without exact exchange spreads such holes too far, and so can a hybrid on the same symmetric structure. A real crystal would probably trap them, on single anions or in bonds between two, and not be a magnetic metal."]}, "run_times": {"this_property": ["r²SCAN single point with band energies, 6 runs (20 atoms, 350 k-points, spin-polarised): from 31 s (bands at 84 k-points) to 81 s (bands at 320 k-points) on 16 vCPUs (AMD EPYC), summing to 5.2 min.", "BoltzTraP2, band interpolation and Boltzmann transport, 3 runs (20 atoms): from 4 s (15 bands, 84 irreducible k-points) to 6 s (16 bands, 588 irreducible k-points) on 4 vCPUs, summing to 14 s.", "Together these used 85 vCPU-minutes."]}}